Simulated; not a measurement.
{"formula": "Sc8IrAl2", "space_group": "Immm", "property": "relaxed structure and formation energy", "method": {"name": "r²SCAN", "program": "dft", "known_error": "On alloys and other crystals with few anions or none in our tests, it missed measured formation enthalpies by 0.05 eV per atom and volumes by 1.5% on average. Its competing phases and elements may have used any of our builds. Put on one zero, their energies agreed within 0.13 meV per atom in nine of ten, but about one magnetic run in fifty ended in another state."}, "notes": ["A learned potential took the relaxation's first steps, and DFT finished it. No distortion of lower symmetry was looked for, except any that an order of spins or orbitals brings, so the crystal may be unstable against one.", "The values with spin–orbit coupling rest on a further run, with no atom moved and the spins started along c. All the others leave it out.", "The hull is built from a list of measured and predicted phases of these elements, in the same method. Most of those were relaxed by a learned potential and then loosely by DFT, which in a few left the potential's cell as it was.", "In our tests the cohesive energies of 22 transition metals missed by 0.4 eV per atom on average, and a compound carries its elements' errors in proportion.", "The states at the Fermi level are averaged over about 0.1 eV.", "A label such as Sc1 counts that element's sites, in the structure's order.", "The formation energy is relative to hcp Sc (ferromagnetic in r²SCAN, unlike the real metal; the moments lower that metal by about 40 meV per Sc atom), fcc Ir and fcc Al.", "Our list of phases has no other structure of this formula, so none was compared.", "r²SCAN can give a metal moments that are too large, or that the real one lacks, and can choose the wrong order."], "structure": {"cell": {"a": 4.943, "b": 6.508, "c": 14.715}, "sites": [["Sc", "4g", 0, 0.2493, 0], ["Sc", "4i", 0, 0, 0.1879], ["Sc", "8l", 0, 0.2367, 0.3676], ["Ir", "2b", 0, 0.5, 0.5], ["Al", "4j", 0.5, 0, 0.3142]], "relaxed_in": "r²SCAN", "before_relaxation": {"source": "a calculated one from the Alexandria database", "space_group": "Immm", "cell": {"a": 4.93, "b": 6.521, "c": 14.723}, "sites": [["Sc", "4g", 0, 0.2488, 0], ["Sc", "4i", 0, 0, 0.187], ["Sc", "8l", 0, 0.2354, 0.3671], ["Ir", "2b", 0, 0.5, 0.5], ["Al", "4j", 0.5, 0, 0.3136]]}}, "values": {"formation_energy_eV_per_atom": -0.411, "energy_above_hull_meV_per_atom": 54, "cohesive_energy_eV_per_atom": 4.64, "band_gap_eV": 0.0, "states_at_fermi_level_per_eV_per_atom": 0.78, "unenhanced_sommerfeld_coefficient_mJ_per_K2_per_mol_of_atoms": 1.84, "density_g_per_cm3": 4.25, "volume_Å3_per_atom": 21.52, "magnetic_order": "ferromagnetic", "kind_of_order_is_decided_in_this_method": true, "net_moment_μB_per_formula_unit": 3.44, "formation_energy_with_spin_orbit_eV_per_atom": -0.41, "band_gap_with_spin_orbit_eV": 0.0, "states_at_fermi_level_with_spin_orbit_per_eV_per_atom": 0.79, "dimensions_of_bonding": 3, "is_polar": false, "nearest_neighbours_Å": {"Sc–Ir": 2.59, "Sc–Al": 3.02, "Sc–Sc": 3.06}, "neighbours": {"Sc1": "2 Ir at 2.96 Å, 8 Sc at 3.15 to 3.26 Å and 2 Al at 3.18 Å", "Sc2": "8 Sc (2 at 3.06, 4 at 3.12 and 2 at 3.21 Å) and 4 Al (2 at 3.09 and 2 at 3.25 Å)", "Sc3": "1 Ir at 2.59 Å, 3 Al (2 at 3.02 and 1 at 3.18 Å) and 7 Sc at 3.06 to 3.43 Å", "Ir": "8 Sc (4 at 2.59 and 4 at 2.96 Å) [distorted cube]", "Al": "12 Sc at 3.02 to 3.25 Å [anticuboctahedron]"}, "lowest_mixture_of_other_formulas": [{"formula": "Sc3Al", "space_group": "P6_3/mmc", "share_of_atoms": 0.455, "formation_energy_eV_per_atom": -0.295, "structure_is_from": "the Materials Project"}, {"formula": "Sc11Ir4", "space_group": "Fm-3m", "share_of_atoms": 0.341, "formation_energy_eV_per_atom": -0.746, "structure_is_from": "the Materials Project"}, {"formula": "Sc2Al", "space_group": "P6_3/mmc", "share_of_atoms": 0.204, "formation_energy_eV_per_atom": -0.376, "structure_is_from": "the Materials Project"}], "energy_above_that_mixture_meV_per_atom": 54}, "run_times": {"relaxation_and_ground_state": ["The learned potential PET-MAD, first guess at the structure, which DFT may not use (11 atoms): 8 s on 4 vCPUs (AMD EPYC).", "r²SCAN single point, 7 runs (11 atoms): from 10 s (144 k-points, light settings) to 30 s (144 k-points, spin-polarised, light settings) on 4 vCPUs (AMD EPYC), summing to 2.4 min.", "r²SCAN single point, 21 runs (spin-polarised): from 12 s (11 atoms, 240 k-points, light settings) to 63 s (22 atoms, 240 k-points) on 16 vCPUs (AMD EPYC), summing to 9.6 min.", "r²SCAN relaxation, 3 runs (spin-polarised): from 20 s (11 atoms, 200 k-points, 5 steps) to 47 s (22 atoms, 100 k-points, 4 steps) on 16 vCPUs (AMD EPYC), summing to 1.7 min.", "r²SCAN single point with band energies (11 atoms, 480 k-points, bands at 171 k-points, spin-polarised): 34 s on 16 vCPUs (AMD EPYC).", "r²SCAN single point with density of states (11 atoms, 72 k-points, 576-point k-mesh for the density of states, spin-polarised): 14 s on 16 vCPUs (AMD EPYC).", "r²SCAN+SOC single point with density of states (11 atoms, 72 k-points, 576-point k-mesh for the density of states): 48 s on 16 vCPUs (AMD EPYC).", "Together these used 3.6 vCPU-hours."]}}